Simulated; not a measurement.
{"formula": "CaOs2O6", "space_group": "P-31m", "property": "Mössbauer parameters", "of": {"nucleus": "189Os"}, "method": {"name": "r²SCAN", "program": "dft", "known_error": "These runs use the DFT code's usual PAW data, as the ground state did."}, "notes": ["The parameters are for atoms at rest. Velocities are for the γ ray of 36.2 keV. The coupling is eQVzz, for the ground level's tabulated quadrupole moment Q of +860 mb (Stone, IAEA, INDC(NDS)-0833, 2021).", "The hyperfine field rests on the calculated magnetic order, leaves out its orbital and dipolar parts, which can be as large, and isn't given as a value. It has hardly been tested at this nucleus, and may be several times off.", "The isomer shift is against a source of ¹⁸⁹Ir, from the density at the nucleus by a straight line that is fitted to the measured shifts of 5 sites. So few sites, none of them in an alloy, make the known error itself unsure, and three of them are complex ions, which we calculated in salts of our own choice. We haven't compared this nucleus's calculated couplings with measured ones.", "Spin–orbit coupling is left out, which can move the gradients at and beside Os. In our tests it moved some heavy elements' by next to nothing, and Bi's in Bi₂Se₃ by over half.", "The gradients are those of the magnetic state, whose order, uneven filling of the orbitals or slight distortion can give a site a gradient or an asymmetry that the structure's symmetry forbids.", "The gradient at Os depends on how its open d shell is filled, which spin–orbit coupling, left out here, can change. In our tests on four salts of Fe with nearly degenerate d orbitals, the splittings were mostly 1.6 to 3 times too large.", "The remaining notes are on the crystal's structure and ground state.", "With spin–orbit coupling a gap in r²SCAN is usually too narrow, so it needn't be nearer the real one than the gap without.", "The magnetic orders were compared without spin–orbit coupling, which is strong on Os, and can change which is lowest.", "r²SCAN can choose the wrong magnetic order, or give one to a crystal that really has none."], "caution": "The crystal's structure or ground state is in some doubt; see the notes after the results.", "structure": {"cell": {"a": 5.237, "c": 4.88}, "sites": [["Ca", "1a", 0, 0, 0], ["Os", "2d", "1/3", "2/3", 0.5], ["O", "6k", 0.3692, 0, 0.2872]], "relaxed_in": "r²SCAN", "starting_structure": "a calculated one from the Open Quantum Materials Database"}, "values": {"sites": {"Os": {"isomer_shift_mm_per_s": -0.07, "quadrupole_coupling_mm_per_s": 8.73, "Vzz_1e21_V_per_m2": 12.3, "asymmetry": 0, "Vzz_axis": "along c", "contact_hyperfine_field_T": null}}}, "ground_state": {"method": "r²SCAN", "program": "dft", "energy_above_hull_meV_per_atom": 6, "magnetic_order": "antiferromagnetic"}, "notes_on_the_results": {"notes": ["At Os the calculation gives a contact hyperfine field of size 127.6 T.", "By Löwdin's projections in the DFT code, Os's d orbitals hold 5.74 electrons, and dxy + dx²−y² − (dxz + dyz)/2 − dz² is +0.01, with z along the axis of Vzz. These counts move charge from anions to cations, so they compare only between sites with like neighbours, and to about 0.03 electron. A positive imbalance makes Vzz more positive, but uneven p orbitals, which aren't counted, often outweigh it.", "The remaining notes are on the crystal's structure and ground state.", "Without a U, the gap in r²SCAN of a compound with moments on an open d shell can be several times too narrow."]}, "run_times": {"this_property": ["r²SCAN single point with electric field gradients (18 atoms, 196 k-points, spin-polarised): 50 s on 4 vCPUs (Intel Xeon).", "r²SCAN single point (18 atoms, 196 k-points, spin-polarised): 10 s on 16 vCPUs (AMD EPYC).", "Together these used 6.0 vCPU-minutes."]}}